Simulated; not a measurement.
{"formula": "MnPd6In5", "space_group": "Cmmm", "property": "Bader charges", "method": {"name": "r²SCAN, with Bader's analysis of the density", "program": "our DFT code", "known_error": "In our tests on over 100 crystals, our DFT code's and VASP's mean charges of an element differed by 0.01 e in the median, and by about 0.3 e at most, in perchlorates, where our DFT code's match a calculation with all the electrons."}, "notes": ["A Bader charge is not an oxidation state: in a salt it's usually smaller, and in an alloy it also counts how the atoms share the space.", "Our own script averages the atoms' charges, and gives any maximum of the density on a bond between two like atoms of a non-metal or metalloid to those atoms.", "Electrons between the atoms, as in an electride, count as an atom's unless the density has a maximum there.", "The remaining notes are on the crystal's structure and ground state.", "r²SCAN can give a metal moments that are too large, or that the real one lacks, and can choose the wrong order."], "values": {"mean_charges_e": {"Mn": 0.87, "Pd": -0.65, "In": 0.61}, "mean_basin_volumes_Å3": {"Mn": 12.1, "Pd": 18.6, "In": 16.2}}, "structure": {"cell": {"a": 4.571, "b": 13.703, "c": 6.533}, "sites": [["Mn", "2a", 0, 0, 0], ["Pd", "4l", 0, 0.5, 0.2497], ["Pd", "8n", 0, 0.1652, 0.2459], ["In", "2d", 0, 0, 0.5], ["In", "4i", 0, 0.3373, 0], ["In", "4j", 0, 0.3328, 0.5]], "relaxed_in": "r²SCAN", "starting_structure": "a calculated one from the Alexandria database"}, "ground_state": {"method": "r²SCAN", "program": "our DFT code", "energy_above_hull_meV_per_atom": 5, "magnetic_order": "ferromagnetic"}, "run_times": {"this_property": ["Our DFT code, r²SCAN single point with Bader charges (12 atoms, 432 k-points, spin-polarised): 42 s on 16 vCPUs (AMD EPYC)."]}}